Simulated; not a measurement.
{"formula": "Ti4CuInC2", "space_group": "P-6m2", "property": "magnetic moments under pressure", "method": {"name": "r²SCAN, from cells of slightly less and more volume with the shape and atoms relaxed, at 0 K", "program": "dft", "known_error": "In our tests of r²SCAN on three strongly magnetic metals, the net moment's fall with pressure was within 12% of the measured one in two of them, but three times too small in YFe₂, and in 29 crystals whose d ln m/d ln V was 1 or more, another meta-GGA found no magnetic order in half, and typically differed by a factor of two in the rest."}, "caution": "The crystal's structure or ground state is in some doubt; see the notes after the results.", "values": {"log_moment_slope_with_log_volume": 0.91, "hydrostatic_bulk_modulus_GPa": 139}, "structure": {"cell": {"a": 3.081, "c": 13.594}, "sites": [["Ti", "2g", 0, 0, 0.3208], ["Ti", "2h", "1/3", "2/3", 0.1519], ["Cu", "1a", 0, 0, 0], ["In", "1d", "1/3", "2/3", 0.5], ["C", "2i", "2/3", "1/3", 0.2386]], "relaxed_in": "r²SCAN", "starting_structure": "a calculated one from the Open Quantum Materials Database"}, "ground_state": {"method": "r²SCAN", "program": "dft", "energy_above_hull_meV_per_atom": 90, "magnetic_order": "ferromagnetic", "kind_of_order_is_decided_in_this_method": false}, "notes_on_the_results": {"notes": ["With 2% less and more volume (steps of 0.02 in ln V), and the shape and atoms relaxed, in the same magnetic order, the pressure changes by +2.93 and −2.64 GPa, which is a bulk modulus of 139 GPa. Each 1% of volume changes a by 0.28% and c by 0.43%.", "The integral of the spin density's size, which is 0.10 μB per atom, changes by −1.79% when squeezed and by +1.86% when stretched, so d ln m/d ln V is 0.91. The net moment changes by −0.013 and +0.015 μB per formula unit.", "The remaining notes are on the crystal's structure and ground state.", "The magnetic order is undecided, since a rougher run with opposed spins, which are slight within the atomic spheres, ended near or below parallel spins and wasn't followed up. DFT often gives a metal weak moments that the real one lacks, so this one's may not be real."]}, "run_times": {"this_property": ["r²SCAN relaxation in a fixed cell, 7 runs (8 atoms, 1,024 k-points, spin-polarised): from 27 s to 53 s (both of those: 3 steps) on 16 vCPUs (Intel Xeon), summing to 4.8 min."]}}